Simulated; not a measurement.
{"formula": "MgCdSe2", "space_group": "R3m", "property": "point defect", "of": {"defect": "N on Se's site", "site": ["Se", "3a", 0, 0, 0.3709]}, "method": {"name": "HSE06 supercell at one k-point, with the atoms held where r²SCAN+rVV10 left them after a search in PBEsol, and corrected for its size", "program": "VASP 6.6.1, with our DFT code for the band gap and the permittivities, and pydefect 0.10.1 for the correction", "known_error": "Only two deep acceptors' levels were checked, which were 0.06 and 0.13 eV deeper than measured; it binds localised holes less deeply than our study in r²SCAN, by up to 2 eV in the widest gaps."}, "notes": ["Charges from +3 to −1 were calculated, in a supercell of 48 atoms whose images lie 11.3 Å apart. There, at one mean-value k-point, away from Γ, VASP relaxed 21 defect structures with PBEsol, and then, with r²SCAN+rVV10, the best at each charge that the defect held. A relaxation stops, often at its first step in the second functional, once it is predicted to gain under 4 meV more in the first or 8 meV in the second, and that gain is counted. One that runs out of steps may have up to 50 meV left. The size correction (after Kumagai and Oba) uses a static permittivity of 7.9 to 8.1 by axis. Of two sites it is on the one that is lowest at a charge of −1, by 0.33 eV in PBEsol. Its other charges were started only there, and on another site its levels may differ.", "VASP then ran HSE06 on six of the defect's structures and on the perfect cell, with the atoms held. Those are the states that were stable in r²SCAN or might become so, and the hybrid hasn't tested any other charge. The valence-band top is the perfect cell's highest level, moved by r²SCAN's step from its k-point to the true top, and the gap of 2.3 eV is HSE06's by our DFT code.", "Only the nearest neighbours are listed, so longer bonds may be left out.", "The remaining notes are on the crystal's structure and ground state.", "The gap in r²SCAN+rVV10 is typically 20 to 30% too narrow, by our tests."], "caution": "Some of these results are doubtful; see the notes after them.", "structure": {"cell": {"a": 4.256, "c": 20.802}, "sites": [["Mg", "3a", 0, 0, 0], ["Cd", "3a", 0, 0, 0.4979], ["Se", "3a", 0, 0, 0.3709], ["Se", "3a", 0, 0, 0.8768]], "relaxed_in": "r²SCAN+rVV10", "starting_structure": "a calculated one from the Alexandria database"}, "values": {"host_band_gap_eV": 2.31, "stable_charges": [3, 1, 0, -1], "further_charges_may_be_stable": true, "transition_levels": [{"charges": "+3/+1", "above_valence_band_eV": 0.09, "below_conduction_band_eV": 2.22}, {"charges": "+1/0", "above_valence_band_eV": 0.23, "below_conduction_band_eV": 2.08}, {"charges": "0/-1", "above_valence_band_eV": 0.4, "below_conduction_band_eV": 1.91}]}, "ground_state": {"method": "r²SCAN+rVV10", "program": "our DFT code", "energy_above_hull_meV_per_atom": 15, "magnetic_order": "none"}, "notes_on_the_results": {"notes": ["As the Fermi level rises through the gap, the defect's charge goes from +3 to +1, then 0, then −1. (+3/+1) lies 0.09 eV above the valence-band top and 2.22 eV below the conduction-band bottom. It takes more than one electron at once (negative U), and there the charge +2 lies 0.14 eV higher. (+1/0) lies 0.23 eV above the valence-band top and 2.08 eV below the conduction-band bottom. (0/−1) lies 0.40 eV above the valence-band top and 1.91 eV below the conduction-band bottom.", "Counting from the valence-band top, the study from r²SCAN+rVV10's energies, in the same gap, has (0/−1) at 0.39 eV. That study's energy at a charge of 0 isn't plain r²SCAN's, whose self-interaction tends to spread a carrier. The trapped hole's energy is taken from its orbital, as calculated in the same structure without that carrier.", "At a charge of −1, it has 3 Mg at 2.03 Å and 1 Cd at 2.19 Å, where Se had 3 Mg at 2.58 Å and 1 Cd at 2.64 Å. At a charge of 0, with one unpaired electron and 90% of the atoms' spin on one N, it has 3 Mg at 2.05 Å, where Se had 3 Mg at 2.58 Å and 1 Cd at 2.64 Å (of which 1 Cd is now 3.56 Å away), and lies 0.4 Å off the site. At a charge of +1, it has 1 Se at 1.99 Å and 3 Mg at 2.09 Å, where Se had 3 Mg at 2.58 Å and 1 Cd at 2.64 Å (of which 1 Cd is now 4.53 Å away), and lies 1.1 Å off the site, and one Se atom has moved 1.2 Å towards the defect's site. At a charge of +3, it has 1 Se at 1.87 Å and 3 Mg at 2.08 to 2.14 Å, where Se had 3 Mg at 2.58 Å and 1 Cd at 2.64 Å (of which 1 Cd is now 4.37 Å away), and lies 0.9 Å off the site, and one Se atom has moved 1.9 Å towards the defect's site, and two Se have formed a bond of 2.45 Å.", "With self-interaction taken out, the study in r²SCAN traps a hole 0.39 eV from the valence-band top, at a charge of 0. Methods can differ by half an eV or more on such a carrier, even on one structure.", "That near the valence-band top, and at so high a charge, (+3/+1) may not lie in the gap at all, given the error of the correction for the cell's size.", "No starting structure put a second hole into the first one's distortion, so a state with two may lie lower than any here, which would deepen its level or add one.", "The charge 0 is stable by only 0.09 eV, which is within this method's error, so it may not be stable at all.", "Another form of this crystal is 1 meV per atom lower, so this one may be unstable to a distortion that this supercell can't hold."]}, "run_times": {"this_property": ["Our DFT code, r²SCAN single point, 2 runs (4 atoms): 6 s (108 k-points) and 9 s (392 k-points) on 4 vCPUs (AMD EPYC).", "Our DFT code, r²SCAN single point with band energies, 3 runs (4 atoms): from 6 s (108 k-points, bands at 3 k-points) to 9 s (108 k-points, bands at 68 k-points) on 4 vCPUs, summing to 21 s.", "Our DFT code, HSE06 single point (4 atoms, 108 k-points): 11 s on 16 vCPUs (Intel Xeon).", "Our DFT code, r²SCAN DFPT Γ-point phonons, permittivity and Born charges with their ground state (4 atoms, 196 k-points, further k-points of its own for the field's response): 69 s on 4 vCPUs (Intel Xeon).", "pydefect, finite-size charge corrections, 33 runs: 1 to 3 s each on 4 vCPUs, summing to 76 s.", "Its runs, timed or not, include those on the perfect crystal, and the semilocal search for the defect's structures."]}}